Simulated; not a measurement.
{"formula": "LaZn3As3", "space_group": "Pnma", "property": "orbital make-up of the electronic states", "method": {"name": "r²SCAN, with Löwdin's projections of the states", "program": "our DFT code", "known_error": "In our tests on 61 crystals, our DFT code and VASP agreed within 0.05 eV on a centre and 1 point on a share nine times in ten, but another choice of orbitals often changes a share by 10 to 60% of itself, and typically moves a centre by 0.1 eV, or by 0.3 for an early metal's d and 0.7 for a metal's p."}, "notes": ["Our DFT code projects the states on free atoms' orbitals, made orthogonal by Löwdin's method, and our own script averages over energy, so counts and shares are approximate.", "A shell's centre is the mean energy of the middle 80% of its filled states, over all its element's atoms, and its marks are the means around their 10% and 90% points. Its count includes its share of the bonds, so a formally empty shell has one too.", "In our tests against measurement (in arXiv:1505.05245 and arXiv:2007.11150), r²SCAN put the d states of Zn and Cd 1.6 to 3.2 eV too high.", "Energies are from the valence-band top, and states are counted down to −12 eV, or −17 for La 5d, Zn 3d, As 4s and As 4p. A shell may have gaps between its marks, so its centre is a mean and needn't be a level. Weight in a distant band can pull a mark far out, and the centre too.", "The shares of the highest filled and the lowest empty state are means over any states that are degenerate with them. Those within 0.3 eV can differ, since a flatter band nearby can outweigh that state.", "The rest of the states lies in shells that aren't named, such as most elements' outer s, or in no orbital, as between the atoms. Most metals' empty p shells aren't projected on, so their neighbours' counts and shares take in part of that weight.", "The d shell of La is wide enough to take in part of the neighbours' states, so its weight in the filled states can be too high.", "The f shell of La is empty in the free atom, so its count is mixed in from other states, and its weight in the filled states depends much on the projection.", "r²SCAN puts the empty f levels of La too low, so their share of the lowest empty states can be too high."], "caution": "The crystal's structure or ground state is in some doubt; see the notes after the results.", "values": {"filled_shells": {"La 5d": {"electrons_per_atom": 1.9, "centre_eV": null, "lower_mark_eV": null, "upper_mark_eV": -1.1}, "La 4f": {"electrons_per_atom": 0.2, "centre_eV": -1.69, "lower_mark_eV": -5.0, "upper_mark_eV": -0.5}, "Zn 3d": {"electrons_per_atom": 10.0, "centre_eV": -7.44, "lower_mark_eV": -7.8, "upper_mark_eV": -7.1}, "As 4s": {"electrons_per_atom": 1.7, "centre_eV": -10.97, "lower_mark_eV": -11.9, "upper_mark_eV": -6.4}, "As 4p": {"electrons_per_atom": 4.4, "centre_eV": -2.78, "lower_mark_eV": -5.8, "upper_mark_eV": -1.0}}, "shares_within_0.3_eV_of_the_valence_band_top_percent": {"As 4p": 78, "La 5d": 7, "La 4f": 6, "Zn 3d": 3, "the rest": 5}, "shares_within_0.3_eV_of_the_conduction_band_bottom_percent": {"La 5d": 58, "As 4p": 13, "La 4f": 4, "As 4s": 2, "Zn 3d": 1, "the rest": 21}, "shares_of_the_highest_filled_state_percent": {"As 4p": 77, "La 4f": 9, "La 5d": 7, "Zn 3d": 3, "the rest": 4}, "shares_of_the_lowest_empty_state_percent": {"La 5d": 63, "As 4p": 9, "As 4s": 3, "La 4f": 2, "Zn 3d": 1, "the rest": 22}}, "structure": {"cell": {"a": 12.613, "b": 4.1, "c": 11.563}, "sites": [["La", "4c", 0.1622, 0.25, 0.0602], ["Zn", "4c", 0.0511, 0.25, 0.7655], ["Zn", "4c", 0.2211, 0.25, 0.3485], ["Zn", "4c", 0.4339, 0.25, 0.9643], ["As", "4c", 0.138, 0.25, 0.5664], ["As", "4c", 0.3543, 0.25, 0.7634], ["As", "4c", 0.4139, 0.25, 0.382]], "relaxed_in": "r²SCAN", "starting_structure": "a measured one from the Crystallography Open Database"}, "ground_state": {"method": "r²SCAN", "program": "our DFT code", "energy_above_hull_meV_per_atom": 0, "magnetic_order": "none"}, "notes_on_the_results": {"notes": ["Part of La 5d lies far down, among the s bands, which pull its lower mark down to −10.2 eV, and can pull its centre too, which comes out at −3.52 eV, so neither is given as a value.", "The remaining notes are on the crystal's structure and ground state.", "In r²SCAN, a gap as narrow as this crystal's is often half the real one, or less."]}, "run_times": {"this_property": ["Our DFT code, r²SCAN single point with density of states (28 atoms, 63 k-points, 350-point k-mesh for the density of states): 77 s on 16 vCPUs (AMD EPYC)."]}}